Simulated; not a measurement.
{"formula": "YCu6Ga4", "space_group": "P-6m2", "property": "relaxed structure and formation energy", "method": {"name": "r²SCAN", "program": "dft", "known_error": "On alloys and other crystals with few anions or none in our tests, it missed measured formation enthalpies by 0.05 eV per atom and volumes by 1.5% on average. Its competing phases and elements may have used any of our builds. Put on one zero, their energies agreed within 0.13 meV per atom in nine of ten, but about one magnetic run in fifty ended in another state."}, "notes": ["A learned potential took the relaxation's first steps, and DFT finished it. No distortion of lower symmetry was looked for, except any that an order of spins or orbitals brings, so the crystal may be unstable against one.", "The hull is built from a list of measured and predicted phases of these elements, in the same method. Most of those were relaxed by a learned potential and then loosely by DFT, which in a few left the potential's cell as it was.", "In our tests the cohesive energies of 22 transition metals missed by 0.4 eV per atom on average, and a compound carries its elements' errors in proportion.", "The states at the Fermi level are averaged over about 0.1 eV.", "A label such as Cu1 counts that element's sites, in the structure's order.", "The formation energy is relative to hcp Y (ferromagnetic in r²SCAN, unlike the real metal; the moments lower that metal by about 40 meV per Y atom), fcc Cu and α-Ga.", "Our list of phases has no other structure of this formula, so none was compared."], "structure": {"cell": {"a": 6.838, "c": 3.975}, "sites": [["Y", "1a", 0, 0, 0], ["Cu", "3j", 0.5398, 0.4602, 0], ["Cu", "3k", 0.2093, 0.7907, 0.5], ["Ga", "1c", "1/3", "2/3", 0], ["Ga", "3k", 0.8045, 0.1955, 0.5]], "relaxed_in": "r²SCAN", "before_relaxation": {"source": "a calculated one from the Alexandria database", "space_group": "P-6m2", "cell": {"a": 6.905, "c": 4.036}, "sites": [["Y", "1a", 0, 0, 0], ["Cu", "3j", 0.54, 0.46, 0], ["Cu", "3k", 0.2092, 0.7908, 0.5], ["Ga", "1c", "1/3", "2/3", 0], ["Ga", "3k", 0.8048, 0.1952, 0.5]]}}, "values": {"formation_energy_eV_per_atom": -0.253, "energy_above_hull_meV_per_atom": 47, "cohesive_energy_eV_per_atom": 3.78, "band_gap_eV": 0.0, "states_at_fermi_level_per_eV_per_atom": 0.31, "unenhanced_sommerfeld_coefficient_mJ_per_K2_per_mol_of_atoms": 0.74, "density_g_per_cm3": 7.73, "volume_Å3_per_atom": 14.63, "magnetic_order": "none", "dimensions_of_bonding": 3, "is_polar": false, "nearest_neighbours_Å": {"Cu–Ga": 2.4, "Y–Ga": 3.05}, "neighbours": {"Y": "6 Ga at 3.05 Å and 12 Cu (6 at 3.18 and 6 at 3.45 Å)", "Cu1": "5 Ga (1 at 2.45 and 4 at 2.53 Å), 6 Cu (2 at 2.60 and 4 at 2.91 Å) and 2 Y at 3.45 Å", "Cu2": "4 Ga (2 at 2.40 and 2 at 2.47 Å), 6 Cu (2 at 2.54 and 4 at 2.91 Å) and 2 Y at 3.18 Å", "Ga1": "9 Cu (3 at 2.45 and 6 at 2.47 Å)", "Ga2": "6 Cu (2 at 2.40 and 4 at 2.53 Å), 2 Ga at 2.83 Å and 2 Y at 3.05 Å"}, "shortest_distances_of_other_pairs_Å": {"Y–Y": 3.97}, "lowest_mixture_of_other_formulas": [{"formula": "Cu3Ga", "space_group": "P6_3/mmc", "share_of_atoms": 0.545, "formation_energy_eV_per_atom": -0.105, "structure_is_from": "the Materials Project"}, {"formula": "Y2Cu3Ga5", "space_group": "Ibam", "share_of_atoms": 0.455, "formation_energy_eV_per_atom": -0.536, "structure_is_from": "Alexandria"}], "energy_above_that_mixture_meV_per_atom": 47}, "notes_on_the_results": {"notes": ["The relaxed crystal is itself among the listed phases, one from Alexandria.", "No lower state came from starting with parallel spins."]}, "run_times": {"relaxation_and_ground_state": ["The learned potential PET-MAD, first guess at the structure, which DFT may not use (11 atoms): 12 s on 4 vCPUs (Intel Xeon).", "r²SCAN single point, 5 runs (11 atoms): from 12 s (225 k-points, light settings) to 32 s (832 k-points) on 4 vCPUs (Intel Xeon), summing to 1.8 min.", "r²SCAN relaxation (11 atoms, 360 k-points, 5 steps): 22 s on 4 vCPUs (AMD EPYC 9R45).", "r²SCAN relaxation (11 atoms, 832 k-points, 4 steps): 37 s on 16 vCPUs (Intel Xeon).", "r²SCAN single point with band energies (11 atoms, 360 k-points, bands at 144 k-points): 45 s on 4 vCPUs (Intel Xeon 6975P-C).", "Together these used 22 vCPU-minutes."]}}